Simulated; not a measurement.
{"formula": "YCrNpO6", "space_group": "P-31c", "property": "relaxed structure and formation energy", "method": {"name": "r²SCAN+U (U = 1 eV on Cr and 1 eV on Np)", "program": "dft", "known_error": "On 18 oxides and halides of Np and Pu in our tests, each left out of the fit of its elements' energies, it missed measured formation enthalpies by 0.04 eV per atom on average, but, partly against estimated enthalpies, it put some halides 0.05 to 0.27 too low."}, "notes": ["A learned potential took the relaxation's first steps, and DFT finished it. No distortion of lower symmetry was looked for, except any that an order of spins or orbitals brings, so the crystal may be unstable against one.", "The values with spin–orbit coupling rest on a further run, with no atom moved and the spins started along c. All the others leave it out.", "The hull is built from a list of measured and predicted phases of these elements, in the same method. Most of those were relaxed by a learned potential and then loosely by DFT, which in a few left the potential's cell as it was.", "The energies of the metals with a U, and of O₂, F₂ and Cl₂, each have a shift that is fitted to measured formation enthalpies.", "The formation energy is relative to hcp Y (ferromagnetic in r²SCAN, unlike the real metal; the moments lower that metal by about 40 meV per Y atom), Cr's fitted energy, Np's fitted energy and O₂'s fitted energy.", "Our list of phases has no other structure of this formula, so none was compared.", "The moments on neptunium are the spins alone, without the orbital moment, which opposes the spin and is usually as large or larger. The real moments on neptunium, and their order, may be quite different, or they may vanish.", "Neptunium has no stable isotope, so this crystal is radioactive.", "The formation energy isn't corrected for spin–orbit coupling.", "In our tests on oxides, the gap in r²SCAN with a U missed measured ones by 0.5 eV on average, and was about as often too wide as too narrow.", "With spin–orbit coupling a gap in r²SCAN+U is usually too narrow, so it needn't be nearer the real one than the gap without.", "r²SCAN+U can choose the wrong magnetic order, or give one to a crystal that really has none."], "caution": "Some of these results are doubtful; see the notes after them.", "structure": {"cell": {"a": 5.282, "c": 9.726}, "sites": [["Y", "2b", 0, 0, 0], ["Cr", "2c", "1/3", "2/3", 0.25], ["Np", "2d", "2/3", "1/3", 0.25], ["O", "12i", 0.0118, 0.3579, 0.1383]], "relaxed_in": "r²SCAN+U (U = 1 eV on Cr and 1 eV on Np)", "before_relaxation": {"source": "a calculated one from the Alexandria database", "space_group": "P-31c", "cell": {"a": 5.343, "c": 9.833}, "sites": [["Y", "2b", 0, 0, 0], ["Cr", "2c", "1/3", "2/3", 0.25], ["Np", "2d", "2/3", "1/3", 0.25], ["O", "12i", 0.0073, 0.3549, 0.1383]]}}, "values": {"formation_energy_eV_per_atom": -3.074, "energy_above_hull_meV_per_atom": 35, "band_gap_eV": 1.86, "gap_is_direct": false, "least_direct_gap_eV": 1.95, "density_g_per_cm3": 6.7, "volume_Å3_per_atom": 13.06, "magnetic_order": "ferromagnetic", "kind_of_order_is_decided_in_this_method": false, "net_moment_μB_per_formula_unit": 4.0, "band_gap_with_spin_orbit_eV": 1.69, "dimensions_of_bonding": 3, "is_polar": false, "nearest_neighbours_Å": {"Cr–O": 1.99, "Np–O": 2.07, "Y–O": 2.3}, "neighbours": {"Y": "6 O at 2.30 Å [YO₆ octahedron]", "Cr": "6 O at 1.99 Å [CrO₆ octahedron, angles 85 to 93°]", "Np": "6 O at 2.07 Å [NpO₆ octahedron, angles 81 to 95°]", "O": "1 Cr at 1.99 Å, 1 Np at 2.07 Å and 1 Y at 2.30 Å"}, "shortest_distances_of_other_pairs_Å": {"Cr–Np": 3.05, "Y–Cr": 3.9, "Y–Np": 3.9}, "lowest_mixture_of_other_formulas": [{"formula": "YNpO4", "space_group": "R-3m", "share_of_atoms": 0.667, "formation_energy_eV_per_atom": -3.625, "structure_is_from": "Alexandria"}, {"formula": "CrO2", "space_group": "P4_2/mnm", "share_of_atoms": 0.333, "formation_energy_eV_per_atom": -2.077, "structure_is_from": "the Materials Project"}], "energy_above_that_mixture_meV_per_atom": 35}, "notes_on_the_results": {"notes": ["Through its 6 O, Y shares corners with 6 Cr and 6 Np. Through its 6 O, Cr shares edges with 3 Np, and corners with 6 Y. Through its 6 O, Np shares edges with 3 Cr, and corners with 6 Y.", "The magnetic order is undecided, since the lowest states are too close to rank with confidence.", "The gap depends on the order: in r²SCAN+U and on the same k-points, another state, with opposed spins and no net moment, has a gap that is 0.12 eV wider.", "Occupations of the d and f shells' natural orbitals, out of 1 for each spin, with U = 1 eV on Cr and 1 eV on Np: Cr, majority 0.97 × 2, 0.96, 0.32 × 2 and minority 0.24 × 2, 0.10 × 2, 0.09; Np, majority 1.00, 0.40 × 2, 0.37, 0.13 × 3 and minority 0.27, 0.23 × 2, 0.11 × 3, 0.01. These 5f orbitals are found without spin–orbit coupling, which would mix them, so the real states are combinations of them.", "The electrons with a U may settle in several states, and this is the lowest that a search found in this cell.", "The band gap is indirect, from Γ to M. Both edges of the gap belong to the majority spin. The least direct gap within one spin lies at Γ."]}, "run_times": {"relaxation_and_ground_state": ["The learned potential PET-OMat, first guess at the structure, which DFT may not use (18 atoms): 10 s on 4 vCPUs (Intel Xeon).", "r²SCAN+U single point, 13 runs (18 atoms): from 20 s (32 k-points, spin-polarised, light settings) to 71 s (96 k-points, spin-polarised, light settings) on 4 vCPUs (Intel Xeon), summing to 8.8 min.", "r²SCAN+U single point, 12 runs (spin-polarised): from 19 s (36 atoms, 24 k-points, light settings) to 66 s (72 atoms, 12 k-points, light settings) on 16 vCPUs, summing to 7.4 min.", "r²SCAN+U search for the lowest filling of the orbitals, 2 runs (18 atoms, 12 k-points, spin-polarised, light settings): 16 s to 2.6 min each on 4 vCPUs (Intel Xeon).", "r²SCAN+U relaxation (18 atoms, 48 k-points, spin-polarised, 5 steps): 50 s on 16 vCPUs (Intel Xeon).", "r²SCAN+U single point with band energies, 2 runs (18 atoms, 196 k-points, spin-polarised): 21 s (bands at 9 k-points) and 37 s (bands at 52 k-points) on 16 vCPUs (Intel Xeon).", "r²SCAN+U single point with band energies (18 atoms, 32 k-points, bands at 11 k-points, spin-polarised): 25 s on 4 vCPUs (Intel Xeon).", "r²SCAN+U+SOC single point with band energies, 2 runs (18 atoms, 32 k-points): 1.7 min (bands at 11 k-points) and 4.1 min (with a search for the band edges over many further k-points) on 16 vCPUs (Intel Xeon).", "Together these used 4.8 vCPU-hours."]}}